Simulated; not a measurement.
{"formula": "Ca6ZrO8", "space_group": "Fm-3m", "property": "relaxed structure and formation energy", "method": {"name": "r²SCAN", "program": "dft", "known_error": "On oxides and halides in our tests, it missed measured formation enthalpies by 0.07 eV per atom and volumes by 1% on average. Its competing phases and elements may have used any of our builds. Put on one zero, their energies agreed within 0.13 meV per atom in nine of ten, but about one magnetic run in fifty ended in another state."}, "notes": ["A learned potential took the relaxation's first steps, and DFT finished it. No distortion of lower symmetry was looked for, except any that an order of spins or orbitals brings, so the crystal may be unstable against one.", "The hull is built from a list of measured and predicted phases of these elements, in the same method. Most of those were relaxed by a learned potential and then loosely by DFT, which in a few left the potential's cell as it was.", "In our tests the cohesive energies of 22 transition metals missed by 0.4 eV per atom on average, and a compound carries its elements' errors in proportion.", "A label such as O1 counts that element's sites, in the structure's order.", "The formation energy is relative to fcc Ca, ω-Zr (lower in r²SCAN than its usual form) and O₂ molecules.", "Our list of phases has no other structure of this formula, so none was compared.", "The gap in r²SCAN is typically 20 to 30% too narrow, by our tests."], "structure": {"cell": {"a": 9.542}, "sites": [["Ca", "24d", 0, 0.25, 0.25], ["Zr", "4a", 0, 0, 0], ["O", "8c", 0.25, 0.25, 0.25], ["O", "24e", 0.2214, 0, 0]], "relaxed_in": "r²SCAN", "before_relaxation": {"source": "a calculated one, made by putting other elements into a structure from the Materials Project or the Crystallography Open Database and relaxing it with the learned potential PET-OMat", "space_group": "Fm-3m", "cell": {"a": 9.616}, "sites": [["Ca", "24d", 0, 0.25, 0.25], ["Zr", "4a", 0, 0, 0], ["O", "8c", 0.25, 0.25, 0.25], ["O", "24e", 0.2211, 0, 0]]}}, "values": {"formation_energy_eV_per_atom": -3.331, "energy_above_hull_meV_per_atom": 16, "cohesive_energy_eV_per_atom": 6.06, "band_gap_eV": 4.63, "gap_is_direct": true, "least_direct_gap_eV": 4.63, "density_g_per_cm3": 3.51, "volume_Å3_per_atom": 14.48, "magnetic_order": "none", "dimensions_of_bonding": 3, "is_polar": false, "nearest_neighbours_Å": {"Zr–O": 2.11, "Ca–O": 2.39}, "neighbours": {"Ca": "6 O (2 at 2.39 and 4 at 2.40 Å) [CaO₆ octahedron, angles 77 to 103°]", "Zr": "6 O at 2.11 Å [ZrO₆ octahedron]", "O1": "6 Ca at 2.39 Å", "O2": "1 Zr at 2.11 Å and 4 Ca at 2.40 Å"}, "shortest_distances_of_other_pairs_Å": {"Ca–Ca": 3.37, "Ca–Zr": 3.37}, "lowest_mixture_of_other_formulas": [{"formula": "CaO", "space_group": "Fm-3m", "share_of_atoms": 0.533, "formation_energy_eV_per_atom": -3.219, "structure_is_from": "the Materials Project"}, {"formula": "Ca2ZrO4", "space_group": "Pbam", "share_of_atoms": 0.467, "formation_energy_eV_per_atom": -3.494, "structure_is_by_analogy": true}], "energy_above_that_mixture_meV_per_atom": 16}, "notes_on_the_results": {"notes": ["Through its 6 O, Ca shares edges with 8 Ca and 2 Zr, and corners with 6 Ca (Ca–O–Ca 167 to 180°). Through its 6 O, Zr shares edges with 12 Ca.", "The relaxed crystal is itself among the listed phases, one built by analogy.", "No moments survive from a start with parallel spins.", "The band gap is direct, at Γ."]}, "run_times": {"relaxation_and_ground_state": ["The learned potential PET-MAD, first guess at the structure, which DFT may not use (15 atoms): 14 s on 4 vCPUs (Intel Xeon).", "r²SCAN single point, 2 runs (15 atoms): 11 s (4×4×4 k-mesh, spin-polarised) and 11 s (6×6×6 k-mesh) on 4 vCPUs (AMD EPYC).", "r²SCAN relaxation (15 atoms, 4×4×4 k-mesh, 3 steps): 11 s on 4 vCPUs (Intel Xeon).", "r²SCAN single point with band energies, 2 runs (15 atoms, 4×4×4 k-mesh): 7 s (bands at 2 k-points) and 11 s (bands at 20 k-points) on 4 vCPUs (AMD EPYC).", "Together these used 4.3 vCPU-minutes."]}}